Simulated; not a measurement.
{"formula": "FePd8Ag2", "space_group": "C2/m", "property": "magnetic ground state among collinear orders", "method": {"name": "r²SCAN", "program": "dft", "known_error": "On metals of V to Ni other than oxides and halides in our tests, it told rightly whether a magnet has a net moment or is an antiferromagnet in 82 of 96, made strong magnets' net moments 14% too large on average, and gave moments to 13 of 22 that have no magnetic order. Its competing phases and elements may have used any of our builds. Put on one zero, their energies agreed within 0.13 meV per atom in nine of ten, but about one magnetic run in fifty ended in another state."}, "notes": ["The moments are spins alone, and a site's is that within a sphere whose radius is about 0.4 of its atom's shortest bond.", "A label such as Pd1 counts that element's sites, in the structure's order.", "Moments that are too large can reverse the polarisation's sign, as they do in iron.", "r²SCAN puts the magnetic metals Cr, Fe and Co too low in energy beside many of their compounds, so one that has been made can seem unstable, most of all where that element is among its competing phases.", "In our tests r²SCAN made most magnetic metals' net moments too large, a few by over half. A weak moment can be several times too large, and even a large one may not be real."], "caution": "Some of these results are doubtful; see the notes after them.", "values": {"magnetic_order": "ferromagnetic", "kind_of_order_is_decided_in_this_method": true, "net_moment_μB_per_formula_unit": 5.61, "magnetisation_T": 0.39, "site_moments_μB": {"Fe": 3.63, "Pd1": 0.24, "Pd2": 0.27, "Pd3": 0.27, "Pd4": 0.3}, "spin_polarisation_at_fermi_level_percent": -58, "list_of_orders": [{"order": "parallel spins", "energy_meV_per_magnetic_atom": 0}, {"order": "spins opposed in none of the Fe–Fe pairs at 3.93 Å, half at 6.22 Å and 1/4 at 7.35 Å", "energy_meV_per_magnetic_atom": 20}, {"order": "spins opposed in none of the Fe–Fe pairs at 3.93 Å, all at 6.22 Å and half at 7.35 Å", "energy_meV_per_magnetic_atom": 29}, {"order": "spins opposed in none of the Fe–Fe pairs at 3.93 Å, none at 6.22 Å and half at 7.35 Å", "energy_meV_per_magnetic_atom": 32}, {"order": "spins opposed in all of the Fe–Fe pairs at 3.93 Å, none at 6.22 Å and 3/4 at 7.35 Å", "energy_meV_per_magnetic_atom": 108}]}, "structure": {"cell": {"a": 14.151, "b": 3.927, "c": 6.216, "beta": 105.46}, "sites": [["Fe", "2a", 0, 0, 0], ["Pd", "4i", 0.087, 0, 0.4411], ["Pd", "4i", 0.1776, 0, 0.9085], ["Pd", "4i", 0.369, 0, 0.8298], ["Pd", "4i", 0.4562, 0, 0.2707], ["Ag", "4i", 0.2738, 0, 0.3631]], "relaxed_in": "r²SCAN", "starting_structure": "a calculated one from the Alexandria database"}, "ground_state": {"method": "r²SCAN", "program": "dft", "energy_above_hull_meV_per_atom": 17}, "notes_on_the_results": {"notes": ["By their coarse meshes of k-points, the list's energies can be several meV off.", "The polarisation is averaged over about 0.1 eV, and is negative since it favours the minority spin.", "This is the lowest state found from nine collinear starts. The list's distances and energies, per Fe, are from rougher runs with fewer k-points, on the structure relaxed from parallel spins. With the full k-points, and relaxed only where that promised a gain, the best other state of short period (spins opposed in none of the pairs at 3.93 Å, all at 6.22 Å and half at 7.35 Å) lies 32 meV per Fe higher. An order that turns over less often, as with two layers up and two down, or unevenly, as with one spin in four, lies closer to parallel spins, at +20 meV per Fe in the rougher runs, but isn't counted as the best other state. The list leaves out further states, from +42 up."]}}